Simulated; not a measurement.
{"formula": "Sc6IrSn2", "space_group": "P-62m", "property": "electric field gradients and quadrupole couplings", "method": {"name": "r²SCAN", "program": "dft", "known_error": "These runs use the DFT code's usual PAW data, as the ground state did."}, "notes": ["The gradients are for atoms at rest. Vzz is the tensor's principal value of largest size. A coupling is the size of eQVzz/h, for the isotope's tabulated quadrupole moment Q (Stone, IAEA, INDC(NDS)-0833, 2021). A site's number counts its element's sites in the structure's order.", "Spin–orbit coupling is left out, which can move the gradients at and beside Ir and Sn. In our tests it moved some heavy elements' by next to nothing, and Bi's in Bi₂Se₃ by over half.", "The gradients are those of the magnetic state, whose order, uneven filling of the orbitals or slight distortion can give a site a gradient or an asymmetry that the structure's symmetry forbids. Where it makes a site's atoms differ, the largest is given. An NQR line leaves out the hyperfine field of that order, which would split it."], "caution": "Some of these results are doubtful; see the notes after them.", "structure": {"cell": {"a": 7.821, "c": 3.836}, "sites": [["Sc", "3f", 0.392, 0, 0], ["Sc", "3g", 0.7588, 0, 0.5], ["Ir", "1a", 0, 0, 0], ["Sn", "2d", "1/3", "2/3", 0.5]], "relaxed_in": "r²SCAN", "starting_structure": "a calculated one from the Alexandria database"}, "values": {"sites": {"Sc1": {"Vzz_1e21_V_per_m2": 1.03, "asymmetry": 0.55, "isotope": "45Sc", "quadrupole_coupling_size_MHz": 5.5, "highest_NQR_line_MHz": 1.14}, "Sc2": {"Vzz_1e21_V_per_m2": 2.01, "asymmetry": 0.14, "isotope": "45Sc", "quadrupole_coupling_size_MHz": 10.7, "highest_NQR_line_MHz": 2.29}, "Ir": {"Vzz_1e21_V_per_m2": 33.6, "asymmetry": 0.0, "Vzz_axis": "along c", "isotope": "191Ir", "quadrupole_coupling_size_MHz": 663, "highest_NQR_line_MHz": 332}, "Sn": {"Vzz_1e21_V_per_m2": 11.6, "asymmetry": 0.0}}}, "ground_state": {"method": "r²SCAN", "program": "dft", "energy_above_hull_meV_per_atom": 37, "magnetic_order": "ferromagnetic"}, "notes_on_the_results": {"notes": ["By Löwdin's projections in the DFT code, Ir's d orbitals hold 8.10 electrons, and dxy + dx²−y² − (dxz + dyz)/2 − dz² is −0.02, with z along the axis of Vzz. These counts move charge from anions to cations, so they compare only between sites with like neighbours, and to about 0.03 electron. A positive imbalance makes Vzz more positive, but uneven p orbitals, which aren't counted, often outweigh it.", "The gradient at Ir is less sure than the known error says.", "At Sc1, Sc2 and Sn, a coarser mesh of k-points may change the gradient by up to a quarter, or by 0.04 × 10²¹ V/m² where it is small.", "The remaining notes are on the crystal's structure and ground state.", "DFT often gives a metal weak moments that the real one lacks, so this one's may not be real."]}, "run_times": {"this_property": ["r²SCAN single point with electric field gradients (9 atoms, 2,541 k-points, spin-polarised): 3.3 min on 16 vCPUs (Intel Xeon).", "r²SCAN single point with electric field gradients on a coarser k-mesh as a check (9 atoms, 1,088 k-points, spin-polarised): 3.0 min on 4 vCPUs (Intel Xeon).", "r²SCAN single point (9 atoms, 624 k-points, spin-polarised): 2.1 min on 4 vCPUs (AMD EPYC).", "Together these used 74 vCPU-minutes."]}}